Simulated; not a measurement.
{"material": "amorphous B₀.₉Al₀.₁O₁.₅ on GaN", "family": "amorphous insulators on GaN and silicon carbide", "design": {"channel": "GaN", "host": "B", "guest": "Al", "share": 0.1, "nitrogen": 0}, "what": "band alignment of amorphous B₀.₉Al₀.₁O₁.₅ on GaN(0001)", "method": "The line-up is the mean of 10 stacks in r²SCAN, and the insulator's edges are the median of 6 vibrating cells in dielectric-dependent PBE0. All were quenched with the learned potential PET-MAD. The channel's edges are HSE06's, with spin–orbit coupling. The code is our DFT code, but for the channel's lattice and spin–orbit shift and the permittivity, which are VASP's. The interfaces are abrupt, with no interlayer. A stack has a gap if r²SCAN gives it over 0.3 eV at its one k-point. The others are averaged in, and the barriers are unsound if they are the majority. The optical permittivity is from r²SCAN in VASP.", "check_against_measurements": {"summary": "Barriers for holes were compared with 18 photoemission values from three groups, mostly of simple oxides on GaN. A change of insulator within one group's values was 0.63 eV off, against 1.03 eV for predicting no change, but among the metal oxides alone it was hardly better than predicting no change. Barriers for electrons failed the same check (1.6 eV off, no better than no change), and oxynitrides, the interface's own dipole and the other properties are unchecked.", "properties": {"barrier for holes": {"bar": "missed, with an error in a change of 0.63 eV, where 0.5 was allowed and predicting no change gives 1.03", "least_change_taken_as_resolved": "0.65 eV"}}, "failed": {"barrier for electrons": "an error in a change of 1.63 eV, against a bar of 0.50 and 1.60 for predicting no change"}}, "known_limit": "Against 12 measured cases on GaN and SiC, ten of this method's conduction edges were within about 0.8 eV, as often high as low. MgO's was about 3 eV too low, and that of an oxide of Al and Ti 1.5 eV too high. So a change in the barrier for electrons between insulators was no better than predicting none.", "caveats": ["By our own rule, a cell is partly crystallised if its cations' strongest Bragg peak is over half a perfect crystal's. Glassy ones have 0.15 to 0.4 of it, and some lie between.", "The hybrid's gaps of these glasses can miss those of real films by about 2 eV either way. Silica's is 9.9 eV against a measured 8.9 (Afanas'ev and Stesmans, 2000), and MgO's barriers on GaN are 2.3 eV for holes and 0.1 for electrons, against a measured 1.2 and 2.8 (Supardan and colleagues, 2019)."], "percent_of_stacks_with_a_gap": 100.0, "channel_gap_ev": 3.154, "values": {"electron_barrier_ev": 4.586, "hole_barrier_ev": 2.291, "insulator_gap_ev": 10.032, "density_g_cm3": 1.621, "optical_permittivity": 1.967}, "standard_errors_of_sampling": {"electron_barrier_ev": 0.179, "hole_barrier_ev": 0.263, "insulator_gap_ev": 0.179, "density_g_cm3": 0.038, "optical_permittivity": 0.021}, "partly_crystallised_but_counted_with_the_rest": {"stacks": "0 of 10", "cells_of_the_glass": "0 of 6"}, "definitions": "The barrier for holes is the channel's valence edge less the insulator's, and that for electrons is the insulator's conduction edge less the channel's. By our own rule, the glass's valence edge passes over one filled level for every 20 anions, which in oxides usually puts it 0.2 to 0.7 eV under the highest, and with nitrogen can put it further. Its conduction edge passes over up to as many empty levels that are spread over fewer than ten atoms.", "run_times": ["r²SCAN and HSE06 on the channel's crystal in our DFT code (4 atoms): 11 s on 16 vCPUs (Intel Xeon).", "melt, quench and vibrations of the glass with PET-MAD, 6 runs (130 atoms): 1,109 to 1,446 s each on 4 vCPUs (Intel Xeon).", "r²SCAN relaxation of the glass in our DFT code, 6 runs (130 atoms): 233 to 2,054 s each on 16 vCPUs (AMD EPYC, Intel Xeon).", "levels of the glass in our DFT code, once with HSE06 and twice with dielectric-dependent PBE0, 6 runs (130 atoms): 219 to 491 s each on 16 vCPUs (AMD EPYC, Intel Xeon).", "melt and quench of the insulator on the channel with PET-MAD, 10 runs (312 atoms): 890 to 2,368 s each on 16 vCPUs (AMD EPYC, Intel Xeon).", "r²SCAN relaxation of the stack in our DFT code, 10 runs (402 atoms): 534 to 1,299 s each on 16 vCPUs (AMD EPYC, Intel Xeon)."]}